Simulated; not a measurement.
{"formula": "Ag4SiTe5", "space_group": "I4", "property": "relaxed structure and formation energy", "method": {"name": "r²SCAN+rVV10", "program": "dft"}, "notes": ["A learned potential took the relaxation's first steps, and DFT finished it. No distortion of lower symmetry was looked for, except any that an order of spins or orbitals brings, so the crystal may be unstable against one.", "The values with spin–orbit coupling rest on a further run, with no atom moved. All the others leave it out.", "The hull is built from a list of measured and predicted phases of these elements, in the same method. Most of those were relaxed by a learned potential and then loosely by DFT, which in a few left the potential's cell as it was.", "In our tests the cohesive energies of 22 transition metals missed by 0.4 eV per atom on average, and a compound carries its elements' errors in proportion.", "The states at the Fermi level are averaged over about 0.1 eV.", "A label such as Te1 counts that element's sites, in the structure's order.", "The formation energy is relative to fcc Ag, diamond Si and trigonal Te.", "Our list of phases has no other structure of this formula, so none was compared."], "structure": {"cell": {"a": 9.194, "c": 5.798}, "sites": [["Ag", "8c", 0.1077, 0.2913, 0], ["Si", "2a", 0, 0, 0.4578], ["Te", "2a", 0, 0, 0.0127], ["Te", "8c", 0.0765, 0.2846, 0.5021]], "relaxed_in": "r²SCAN+rVV10", "before_relaxation": {"source": "a calculated one from the Alexandria database", "space_group": "I4", "cell": {"a": 9.305, "c": 5.853}, "sites": [["Ag", "8c", 0.1081, 0.2906, 0], ["Si", "2a", 0, 0, 0.4606], ["Te", "2a", 0, 0, 0.0136], ["Te", "8c", 0.0746, 0.2843, 0.5022]]}}, "values": {"formation_energy_eV_per_atom": -0.017, "energy_above_hull_meV_per_atom": 59, "cohesive_energy_eV_per_atom": 3.02, "band_gap_eV": 0.0, "states_at_fermi_level_per_eV_per_atom": 0.35, "unenhanced_sommerfeld_coefficient_mJ_per_K2_per_mol_of_atoms": 0.82, "density_g_per_cm3": 7.44, "volume_Å3_per_atom": 24.5, "magnetic_order": "none", "formation_energy_with_spin_orbit_eV_per_atom": -0.015, "band_gap_with_spin_orbit_eV": 0.0, "states_at_fermi_level_with_spin_orbit_per_eV_per_atom": 0.35, "dimensions_of_bonding": 3, "is_polar": true, "nearest_neighbours_Å": {"Si–Te": 2.58, "Ag–Te": 2.8}, "neighbours": {"Ag": "6 Te at 2.80 to 3.21 Å [AgTe₆ octahedron, uneven bonds, angles 83 to 97°]", "Si": "5 Te (1 at 2.58 and 4 at 2.72 Å) [SiTe₅ square pyramid; 1 more Te at 3.22 Å]", "Te1": "1 Si at 2.58 Å and 4 Ag at 2.86 Å", "Te2": "1 Si at 2.72 Å and 5 Ag at 2.80 to 3.21 Å"}, "shortest_distances_of_other_pairs_Å": {"Ag–Si": 3.9, "Ag–Ag": 3.98}, "lowest_mixture_of_other_formulas": [{"formula": "Ag8SiTe6", "space_group": "Pmn2_1", "share_of_atoms": 0.75, "formation_energy_eV_per_atom": -0.085, "structure_is_from": "Alexandria"}, {"formula": "SiTe2", "space_group": "P2_1/c", "share_of_atoms": 0.15, "formation_energy_eV_per_atom": -0.082, "structure_is_by_analogy": true}, {"formula": "Te", "share_of_atoms": 0.1}], "energy_above_that_mixture_meV_per_atom": 59}, "notes_on_the_results": {"notes": ["Through its 6 Te, Ag shares edges with 9 Ag and 2 Si, and corners with 5 Ag (Ag–Te–Ag 168 to 177°) and 2 Si. Through its 5 Te, Si shares edges with 8 Ag, and corners with 8 Ag.", "No lower state came from starting with parallel spins."], "on_the_method": {"known_error": "On compounds with a large volume per atom in our tests, it missed measured formation enthalpies by 0.06 eV per atom and volumes by 1.7% on average. Its competing phases and elements may have used any of our builds. Put on one zero, their energies agreed within 0.13 meV per atom in nine of ten, but about one magnetic run in fifty ended in another state."}}, "run_times": {"relaxation_and_ground_state": ["The learned potential PET-MAD, first guess at the structure, which DFT may not use (10 atoms): 11 s on 4 vCPUs (AMD EPYC).", "r²SCAN+rVV10 single point, 2 runs (10 atoms): 20 s (160 k-points, light settings) and 21 s (45 k-points, spin-polarised) on 4 vCPUs (Intel Xeon).", "r²SCAN+rVV10 single point, 3 runs (10 atoms): from 7 s (360 k-points) to 9 s (160 k-points, spin-polarised, light settings) on 16 vCPUs (AMD EPYC), summing to 24 s.", "r²SCAN+rVV10 relaxation (10 atoms, 160 k-points, 7 steps): 33 s on 16 vCPUs (Intel Xeon).", "r²SCAN+rVV10 single point with band energies (10 atoms, 180 k-points, bands at 125 k-points): 12 s on 16 vCPUs (AMD EPYC).", "r²SCAN+rVV10 single point with density of states (10 atoms, 5×5×5 k-mesh, 10×10×10 k-mesh for the density of states): 10 s on 16 vCPUs (AMD EPYC).", "r²SCAN+rVV10+SOC single point with density of states (10 atoms, 5×5×5 k-mesh, 10×10×10 k-mesh for the density of states): 38 s on 16 vCPUs (AMD EPYC).", "Together these used 35 vCPU-minutes."]}}